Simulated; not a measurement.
{"formula": "ZrV6P4", "space_group": "P-6m2", "property": "Bader charges", "method": {"name": "r²SCAN, with Bader's analysis of the density", "program": "our DFT code", "known_error": "In our tests on over 100 crystals, our DFT code's and VASP's mean charges of an element differed by 0.01 e in the median, and by about 0.3 e at most, in perchlorates, where our DFT code's match a calculation with all the electrons."}, "notes": ["Sites are numbered by element in the order of the structure's list, and are given only where an element's atoms differ by 0.05 e or more.", "A Bader charge is not an oxidation state: in a salt it's usually smaller, and in an alloy it also counts how the atoms share the space.", "Our own script averages the atoms' charges, and gives any maximum of the density on a bond between two like atoms of a non-metal or metalloid to those atoms.", "Electrons between the atoms, as in an electride, count as an atom's unless the density has a maximum there.", "The remaining notes are on the crystal's structure and ground state.", "r²SCAN can give a metal moments that are too large, or that the real one lacks, and can choose the wrong order."], "structure": {"cell": {"a": 7.257, "c": 3.286}, "sites": [["Zr", "1a", 0, 0, 0], ["V", "3j", 0.5323, 0.4677, 0], ["V", "3k", 0.2019, 0.7981, 0.5], ["P", "1c", "1/3", "2/3", 0], ["P", "3k", 0.819, 0.181, 0.5]], "relaxed_in": "r²SCAN", "starting_structure": "a calculated one, made by putting other elements into a structure from the Materials Project or the Crystallography Open Database and relaxing it with the learned potential PET-OMat"}, "values": {"mean_charges_e": {"Zr": 1.54, "V": 0.88, "P": -1.7}, "charges_of_unlike_sites_e": {"V1": 0.96, "V2": 0.79, "P1": -1.93, "P2": -1.62}, "mean_basin_volumes_Å3": {"Zr": 13.9, "V": 10.5, "P": 18.2}}, "ground_state": {"method": "r²SCAN", "program": "our DFT code", "energy_above_hull_meV_per_atom": 48, "magnetic_order": "ferrimagnetic"}, "run_times": {"this_property": ["Our DFT code, r²SCAN single point with Bader charges (11 atoms, 735 k-points, spin-polarised): 35 s on 16 vCPUs (AMD EPYC)."]}}